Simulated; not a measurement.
{"formula": "CaCr2O6", "space_group": "C2/m", "property": "refractive index and optical absorption", "method": {"name": "r²SCAN+U by independent particles, moved to HSE06's gap, without excitons, local fields, phonons or spin–orbit coupling", "program": "dft", "known_error": "We have no test on magnets, and in our tests on 54 other crystals with direct gaps over 1.2 eV, it missed the refractive index measured below the gap by 3% on average."}, "notes": ["The onsets share the error of HSE06's gap. In our tests on 44 magnetic insulators of 3d metals, HSE06 missed the measured gap, mostly an edge of absorption, by 0.7 eV on average, and was usually too wide.", "The remaining notes are on the crystal's structure and ground state.", "r²SCAN+U can choose the wrong magnetic order, or give one to a crystal that really has none."], "caution": "Some of these results are doubtful; see the notes after them.", "values": {"refractive_index_at_long_wavelengths": 2.07, "electronic_permittivity": 4.27, "refractive_index_at_589_nm": 2.18, "refractive_index_at_589_nm_by_polarisation": {"along c": 2.04, "perpendicular to the bc plane": 2.24, "along b": 2.26}, "birefringence_at_long_wavelengths": 0.176, "birefringence_at_589_nm": 0.217, "abbe_number": 8.2, "onset_of_direct_absorption_at_1_per_μm_eV": 2.8, "onset_above_band_gap_eV": 0.24, "onset_of_direct_absorption_at_10_per_μm_eV": 2.98, "direct_absorption_at_589_nm_per_μm": 0, "efficiency_of_an_ideal_solar_cell_0.5_μm_thick_by_direct_absorption_percent": 6.0}, "structure": {"cell": {"a": 10.51, "b": 3.732, "c": 6.704, "beta": 104.59}, "sites": [["Ca", "2a", 0, 0, 0], ["Cr", "4i", 0.2388, 0, 0.6659], ["O", "4i", 0.0993, 0, 0.7189], ["O", "4i", 0.2403, 0, 0.3879], ["O", "4i", 0.3715, 0, 0.8686]], "relaxed_in": "r²SCAN+U (U = 1 eV on Cr)", "starting_structure": "a calculated one from the Alexandria database"}, "ground_state": {"method": "r²SCAN+U", "program": "dft", "energy_above_hull_meV_per_atom": 123, "magnetic_order": "antiferromagnetic", "kind_of_order_is_decided_in_this_method": false}, "notes_on_the_results": {"notes": ["Every transition is moved up by 1.62 eV, which makes the least direct gap 2.80 eV, as in HSE06. The band gap in HSE06 is 2.55 eV, and without phonons nothing is absorbed between the two.", "The transition across r²SCAN+U's least direct gap is weak: its Kane energy 2|p|²/m is 0.02 eV, as a mean over polarisations. No transition at that point up to 3.0 eV higher has a mean Kane energy of 1 eV.", "Some polarisation reaches 1 per μm at 2.80 eV, and each has done so by 2.95 eV. But they don't all reach it at once until 3.49 eV.", "Up to 10 eV, the mean ε₂, smoothed by 0.1 eV, has peaks of 2.6 at 3.1 eV, 2.2 at 4.5 eV, 7.2 at 6.3 eV and 6.1 at 6.9 eV.", "Sunlight (AM1.5G) offers 5.6 mA/cm² above the band gap of 2.55 eV, of which a film 500 nm thick on a mirror, with no reflection at its front, absorbs 2.9 by direct transitions. With only the radiative loss of a perfect absorber with that gap, a film's efficiency would be 6.0%. That is as uncertain as the absorption near the edge.", "The shift exceeds the gap that it corrects, so the strength of the absorption near the edge is uncertain. Where that absorption is strong, the index is uncertain too, even at long wavelengths. In a magnet one shift for all transitions is crude, and those within an ion's own shell, which colour many such crystals, are missing.", "The remaining notes are on the crystal's structure and ground state.", "The magnetic order is undecided, since the lowest states are too close to rank with confidence.", "The gap depends on the order: in r²SCAN+U and on the same k-points, another state, with a net moment of 2.0 μB per formula unit, has a gap that is 0.19 eV narrower.", "In our tests on oxides of tetravalent or pentavalent Cr, so narrow a gap in r²SCAN with a U was typically a quarter of HSE06's. So it may be several times too narrow, though the only one that we could set against measurement was too wide."]}, "run_times": {"this_property": ["HSE06 single point with band energies (18 atoms, 36 k-points, bands at 8 k-points, spin-polarised): 79 s on 16 vCPUs (Intel Xeon).", "r²SCAN+U single point with independent-particle optics (18 atoms, 180 k-points, 159 bands, k·p interpolation between the k-points, spin-polarised): 97 s on 16 vCPUs (Intel Xeon).", "r²SCAN+U single point with independent-particle optics (18 atoms, 180 k-points, 1 k-point for the optics, 54 empty bands, spin-polarised): 90 s on 16 vCPUs (Intel Xeon).", "Together these used 71 vCPU-minutes."]}}